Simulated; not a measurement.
{"film": "Ru", "face": "Ru(0001)", "precursor": "Ru(PF3)5", "co_reactants": ["NH3"], "about": "A calculated cycle of thermal atomic layer deposition (ALD), in growth on one face of the film itself, so it says nothing of nucleation on another material. Its values are calculated, and use a measurement only where they say so. The precursor and the process may never have been tried, and volatility wasn't calculated. * marks an adsorbed species, (g) a gas and (s) a solid. Formulas show which atoms are joined, and no multiple bonds.", "caveat": "In rev-vdW-DF2's tests of this slab with Cl, CO and an adatom, a finer k-mesh than the energies' moved an energy of adsorption by up to 0.01 eV (0.5%), a wider cell (where the site was the same) by 0.01 eV (0.6%), and more held layers by 0.07 eV (3.3%), where the percentages are of those energies' mean size.", "series": ["Thermal ALD on Ru(0001) with NH3, in which the metal's precursor changes", "Thermal ALD on Ru(0001) from Ru(PF3)5, in which the co-reactant changes", "Thermal ALD from Ru(PF3)5 and NH3, in which the film or its face changes"], "conditions": "Ru(PF3)5 at 10 Pa for 2 s, then NH3 at 100 Pa for 10 s, each followed by 5 s in vacuum.", "method": {"slab": "The slab was cut from the crystal at rev-vdW-DF2's lattice (a = 2.711, c = 4.276 Å), and is 6.4 Å thick, with its lowest 50% of atoms held.", "dft": "Plane-wave PAW DFT in our DFT code. Each adsorbed fragment and each step was calculated alone on a slab about 11 to 14 Å wide. Learned potentials proposed poses and paths, and rev-vdW-DF2 gave the structures and the adsorbates' harmonic vibrations. r²SCAN+rVV10, optB88-vdW and RPBE are single points on those. optB88-vdW is close kin to rev-vdW-DF2, so their agreement shows little. RPBE has no dispersion, and can leave a molecule unbound on those structures, which acts as a false barrier to its landing, so its kinetics means little for bulky precursors.", "network": "The steps were listed by rule: the loss of each ligand, the scissions of small fragments, chosen transfers of H and of ligands, and the ways to volatile products. A step outside that list may be faster. A metal complex or silane that any of our cycles doses is taken only in the pose in which it lands, even where a step makes it on the face. Some have a form that is lower by 0.2 to about 2 eV, so such a step can be far too slow.", "rates": "Harmonic transition-state theory, on the adsorbates' own modes less a saddle's lowest, with those under 50 cm⁻¹ raised to that, and ideal gases with their full entropy. There's no tunnelling, and equivalent paths count once. Diffusion and a molecule's landing in its adsorbed state are assumed to have no barrier. An atom joins or leaves a solid, with no barrier, as a bare adatom. On a flat face a lone one usually lies well above the solid, so the last ligand may leave more easily at a real step or island. A metal atom can also do so with one of the face's O, as at a kink, and in a further run with one halogen. Either can give etching, which may or may not be real. Where DFT's layers of a compound film's own elements, or of Al or Zn, gather into islands, atoms also pass straight between those and the solids, which can speed etching as well as growth, though a step's values are a lone adatom's. Other atoms first have to leave theirs.", "simulation": "Our own mean-field rate equations, with 15 sites a nm² and nothing fitted to measurements, ran from the clean face for up to 100 cycles. Residues can go on building up for thousands, so even a growth that isn't marked as still changing may later fall, or stop. By-products never return, one with a metal, Si or B but no C or H leaves no faster than its vapour pressure in that functional allows (where it isn't also a reactant, and the calculated solids and 100 Pa of O2 can make it up; RPBE's is often many powers of ten above the others', and can give false etching), and the face keeps its structure. In a cycle, residues stay on top and block the face, and a solid that their chemical potentials favour is only noted. The precursor was also run by itself, on the steps that all its cycles on this face share, and once more with its metal's carbides, nitrides, oxides and phosphides free to grow and one atomic layer of the film within reach. Any carbon of its own can also become graphite, with no barrier, in a third such run, and in no other. In those three its own O, and its N except on a nitride, are crowded as its other fragments are. No other solid has a surface of its own, so the model can miss the growth of an oxide that ends a real window. The cycles ended sooner only where they repeated exactly, or were very slow to integrate. Any others are marked as still changing if their deposit varied by over 5% plus 0.005 atoms a nm² in the last 30, unless they swing. A swing's mean can depend on the time steps. Bare foreign adatoms that are under 1e-20 a site name no solid, unless the face also holds islands of them, or bare carbon chains.", "crowding": "A fragment's binding weakens as in DFT's layers of it, or of one with the same two or more atoms other than H, and steeply beyond the densest, which a small cell can make too sharp for a large ligand. Any other, and NH3, is raised by the layer's spreading pressure times its van der Waals footprint, and if it's volatile by at most its binding. Any attraction in DFT's layers is left out, unless single atoms gather into islands. A gas with a calculated vapour pressure counts as volatile above 1e-4 Pa, a sharp switch that can itself start or stop the growth. Only this cycle's own layers lend their curves, so another cycle on this face may crowd the same fragment differently. A molecule that may lie on top of the layer takes almost no room, so one that evaporates slowly can pile up past a layer. A metal complex's saddle is raised as its reactants are, and any other by the mean of its two sides. There are no hydrogen bonds between unlike species, so NH3 and H2O are hindered too much. In 5678 of our rev-vdW-DF2 calculations of a fragment or a saddle in a layer of another, made after this rule was chosen, the mean rise was 0.52 eV, and 0.80 eV by this rule, whose mean error was 0.50 eV (77% of the rises' mean size). 40% of those layers were of O, CO, Cl or F, and 75% on pure metals. A full layer can jam, since a step's products need their whole size in it, which can give a false lack of growth. Growth can be very sensitive to those sizes: making one residue 7% smaller cut one cycle's a hundredfold, and giving fragments that differ only in H their own sizes, in place of one, moved some onsets by over 200 K, in several functionals alike. The model also assumes that H crowds only H, that bare metal atoms crowd only each other, that a co-reactant's own O, N, halogen, Si, B, Al or Zn species crowd only each other (but for O beside a halide or oxide precursor), and that all the rest crowd each other. In DFT's layers those groups do crowd each other. The assumption stands in for a real layer's defects and for reactions on top of it, so the groups' amounts can add up to more than a real face holds. One further run has a single group."}, "checks_against_measurements": ["This model missed our pass mark against published processes (70% of each outcome right, and temperatures within 50 K, better than guessing their median and 75% in order). So did an earlier version, whose cases guided its changes. It ran at its own doses, on flat faces, and is fitted to no case, but wasn't built blind to any. Growth counted, self-limited or not, at any temperature that the paper tried, unless one foreign solid stayed favoured. The figures are rev-vdW-DF2's. Its new cases are too few for a pass. Of 6 processes that grew the metal, it grew it in 3, but all of those are just old cases with one more dose. In 6 that grew an oxide or a nitride, it grew no metal, but nothing else either. For 7 precursors, its temperatures of decomposition were a mean 219 K from the published ones (42% of the absolute temperature; +162 K with its sign), or 120 K (23%; +40 K) if their carbon can become graphite, against 85 K for guessing their median. Many of the published ones are only upper bounds, and one is disputed. On the old cases, which are no test of the changes, it grew the metal in 19 of the 24 that did (RPBE in 4, and rev-vdW-DF2 in 2 if every adsorbate crowds every other), and wrongly in 3 of the 11 that didn't. It was off by 78 K (16%; +58 K) in 18 lowest reported temperatures of growth, against 47 K for guessing, and by 267 K (50%; +255 K) in 8 of decomposition, or 126 K (24%; +37 K) with graphite, against 86 K. Temperatures outside 50 to 650 °C count as those ends, and without graphite 9 of the 15 precursors didn't decompose below 650 °C. Most of the processes that grew the metal burn the ligands of Ru, Rh or Ir, and none confirms the model's growth from a chloride, or of a silicide or an aluminide.", "Against the tabulated enthalpies of 26 whole reactions of 12 precursors (halides, carbonyls and RuO₄), for each molecule of precursor, the mean absolute error was 1.57 eV (47% of the mean size) in rev-vdW-DF2, 1.59 (47%) in r²SCAN+rVV10, 1.94 (57%) in optB88-vdW and 1.76 (52%) in RPBE. Every one was too far uphill in every method, so the methods' spread doesn't show this error. VASP repeated three of them in all but RPBE, and was a further 0.05 to 0.36 eV uphill (2% to 13% of the error). In rev-vdW-DF2, 93 differences between them of over 0.3 eV (5.1 on average) were 15% off, and 95% had the right sign. So rev-vdW-DF2 missed our pass mark (0.5 eV and 15%). For 3 that burn two precursors' ligands, the mean absolute error was 5.53 eV (8.9% of the mean size) in rev-vdW-DF2, 4.46 (7.1%) in r²SCAN+rVV10, 5.67 (9.1%) in optB88-vdW and 4.88 (7.8%) in RPBE. So rev-vdW-DF2 missed our pass mark (the same).", "Against 15 barriers of small molecules on Ru, Rh, Ir and NiAl, derived from measurements (three are those of functionals that match molecular beams, one of them RPBE), the mean absolute error was 0.41 eV (46% of the mean size) in rev-vdW-DF2, 0.50 (55%) in r²SCAN+rVV10, 0.35 (39%) in optB88-vdW and 0.16 (18%) in RPBE. On average rev-vdW-DF2 put the 7 from the gas 0.56 eV (77%) too low, the 5 splittings on the surface 0.29 eV (31%) too low and the 3 recombinations 0.28 eV (22%) too high. In rev-vdW-DF2, 29 differences between them of over 0.2 eV (0.87 on average) were 58% off, and 86% had the right sign. So rev-vdW-DF2 missed our pass mark (0.2 eV and 25%, with differences under 50% off and 85% right in sign). RPBE met it. Trends between faces are barely tested. No measured case had a halogen, a precursor or a large ligand, or was on Mo or a silicide.", "Against 9 binding energies of H, O and small molecules on Ru, Rh and Ir, derived from measurements, the mean absolute error was 0.33 eV (29% of the mean size) in rev-vdW-DF2, 0.49 (43%) in r²SCAN+rVV10, 0.33 (29%) in optB88-vdW and 0.29 (25%) in RPBE. In rev-vdW-DF2, all of them were too strong. RPBE's error is mostly that of NH₃ and two alkanes, which it binds too weakly or not at all. In rev-vdW-DF2, 7 differences between them of over 0.2 eV (0.61 on average) were 25% off, and 100% had the right sign. So rev-vdW-DF2 missed our pass mark (0.2 eV and 25%, with differences under 50% off and 85% right in sign). Trends between faces are barely tested. No measured case had a halogen, a precursor or a large ligand, or was on Mo or a compound."], "this_network": {"fragments": 28, "steps": {"with a saddle": 32, "dropped, since a fragment of theirs falls apart by itself": 1}, "layers": 8}, "how_steps_are_given": "Each functional's list is the reaction energy and the barrier (electronic, in eV), and log10 of the rate constant per second at 200, 300 and 400 °C. All are for the bare face, and count from reactants that lie apart, so crowding changes them. A rate is the constant times each reactant's coverage, and a landing's is for one site at its dose's pressure. The bonds and the prefactor are rev-vdW-DF2's, and the prefactor goes with the electronic barrier at 300 °C. The lists of fastest steps rank only scissions, chosen transfers and desorption, and not additions or most other reverse steps, which may be faster.", "cycle": {"simulation": "rev-vdW-DF2's at 400 °C", "outcome": "no growth of Ru", "route": "A closed route for one unit of film, which doesn't run at any useful rate. It's pieced together from the commonest steps in any of that simulation's cycles, with a preference for taking up a co-reactant and for ordinary by-products.", "net": {"reaction": "Ru(PF3)5(g) + 10 NH3(g) → Ru(s) + 5 N2(g) + 5 PH3(g) + 15 HF(g)", "electronic energy, and free energy at 200, 300 and 400 °C with each gas at 1 bar, in eV": {"rev-vdW-DF2": [17.73, 5.75, 3.7, 1.63], "r²SCAN+rVV10": [20.45, 8.46, 6.41, 4.34], "optB88-vdW": [17.75, 5.77, 3.71, 1.65], "RPBE": [14.72, 2.73, 0.68, -1.39]}, "agreement": "The functionals agree on the sign at 300 °C, where they differ by up to 5.73 eV, or 158% of its mean size.", "by_other_methods": {"about": "Enthalpy at 298 K, partly from measurement. The gases and the solid's free atoms are in each method, in Gaussians, with rev-vdW-DF2's vibrations. The atoms condense by their elements' measured enthalpies of sublimation (CRC Handbook, 2000), and a compound forms from its elements in rev-vdW-DF2. It has no spin–orbit coupling, whose lowering of a heavy atom would put deposition further downhill. No rate or simulation uses it. Against the tabulated enthalpies of 12 reductions of gaseous halides and oxides by H₂, the mean absolute error was 0.46 eV (20% of the mean size) in ωB97M-V, 0.55 (23%) in ωB97M(2) and 0.35 (15%) in CCSD(T). So ωB97M-V missed our pass mark (0.5 eV and 15%). On the 26 reactions by which the slabs' methods were checked, the mean absolute error was 0.72 eV (21% of the mean size) in ωB97M-V, 0.85 (25%) in ωB97M(2) and 0.32 (9.4%) in CCSD(T). On the 3 that burn ligands, the mean absolute error was 1.68 eV (2.7% of the mean size) in ωB97M-V, 1.68 (2.7%) in ωB97M(2) and 0.32 (2.1%) in CCSD(T) (on the 1 that gave a value). No scored case had Rh or Ir.", "enthalpy_at_25_°C_eV": {"CCSD(T)": 13.98, "ωB97M-V": 15.45, "ωB97M(2)": 15.01}}}, "doses": [{"dose": "Ru(PF3)5", "sum": "Ru(PF3)5(g) → Ru(s) + 15 F* + 5 P*", "steps": [{"step": "Ru(PF3)5(g) → Ru(PF3)5*", "rev-vdW-DF2": [-0.51, 0.0, 3.5, 2.9, 2.4], "r²SCAN+rVV10": [-0.79, 0.0, 3.5, 3.5, 3.5], "optB88-vdW": [-0.74, 0.0, 3.5, 3.5, 3.5], "RPBE": [0.42, 0.42, -6.3, -5.2, -4.5]}, {"step": "Ru(PF3)5* → Ru(PF3)4* + PF3*", "rev-vdW-DF2": [-2.85, 0.44, 6.7, 7.5, 8.1], "r²SCAN+rVV10": [-3.44, 0.15, 9.8, 10.0, 10.2], "optB88-vdW": [-2.67, 0.4, 7.1, 7.8, 8.3], "RPBE": [-1.14, 1.64, -6.1, -3.1, -1.0], "bonds_at_the_saddle": "Ru–P 2.33 Å", "log10_prefactor": 11.4}, {"step": "Ru(PF3)4* → Ru(PF3)3* + PF3*", "rev-vdW-DF2": [-1.27, 0.03, 11.9, 11.9, 11.9], "r²SCAN+rVV10": [-1.18, 0.01, 12.0, 12.1, 12.1], "optB88-vdW": [-1.29, 0.05, 11.7, 11.7, 11.8], "RPBE": [-1.86, 0.07, 11.4, 11.5, 11.6], "bonds_at_the_saddle": "Ru–P 2.37 Å", "log10_prefactor": 12.2}, {"step": "Ru(PF3)3* → Ru(PF3)2* + PF3*", "rev-vdW-DF2": [-0.15, 0.42, 8.2, 8.9, 9.5], "r²SCAN+rVV10": [-0.29, 0.38, 8.6, 9.3, 9.8], "optB88-vdW": [-0.1, 0.4, 8.3, 9.0, 9.6], "RPBE": [0.03, 0.57, 6.5, 7.5, 8.3], "bonds_at_the_saddle": "Ru–P 3.30 Å", "log10_prefactor": 12.6}, {"step": "Ru(PF3)2* → Ru(PF3)* + PF3*", "rev-vdW-DF2": [-0.6, 8.4, 9.1, 9.6], "r²SCAN+rVV10": [-0.61, 0.47, 7.4, 8.3, 8.9], "optB88-vdW": [-0.58, 0.35, 8.8, 9.4, 9.9], "RPBE": [-0.52, 0.31, 9.1, 9.7, 10.1], "bonds_at_the_saddle": "Ru–P 3.33 Å", "log10_prefactor": 12.5}, {"step": "Ru(PF3)* → Ru* + PF3*", "rev-vdW-DF2": [-0.04, 0.44, 8.1, 8.9, 9.5], "r²SCAN+rVV10": [0.0, 0.52, 7.3, 8.3, 8.9], "optB88-vdW": [-0.04, 0.46, 7.9, 8.8, 9.4], "RPBE": [-0.13, 0.47, 7.9, 8.7, 9.3], "bonds_at_the_saddle": "Ru–F 3.34 Å", "log10_prefactor": 12.8}, {"step": "PF3* → PF2* + F*", "times": "5", "rev-vdW-DF2": [-0.05, 0.91, 3.2, 4.9, 6.1], "r²SCAN+rVV10": [-0.09, 0.92, 3.1, 4.8, 5.9], "optB88-vdW": [-0.01, 0.94, 2.9, 4.6, 5.8], "RPBE": [0.13, 1.07, 1.5, 3.5, 4.9], "bonds_at_the_saddle": "F–P 2.11 Å", "log10_prefactor": 12.9}, {"step": "PF2* → PF* + F*", "times": "5", "rev-vdW-DF2": [-0.2, 0.62, 6.5, 7.6, 8.4], "r²SCAN+rVV10": [-0.28, 0.7, 5.6, 6.9, 7.8], "optB88-vdW": [-0.19, 0.62, 6.5, 7.7, 8.5], "RPBE": [-0.06, 0.73, 5.4, 6.7, 7.6], "bonds_at_the_saddle": "P–F 2.14 Å", "log10_prefactor": 13.1}, {"step": "PF* → F* + P*", "times": "5", "rev-vdW-DF2": [0.04, 0.87, 4.0, 5.6, 6.7], "r²SCAN+rVV10": [-0.04, 0.96, 3.0, 4.8, 6.0], "optB88-vdW": [-0.01, 0.82, 4.6, 6.1, 7.1], "RPBE": [0.21, 0.98, 2.9, 4.7, 5.9], "bonds_at_the_saddle": "F–P 2.16 Å", "log10_prefactor": 13.3}, {"step": "Ru* → Ru(s)", "reaction_energy_eV": {"rev-vdW-DF2": -1.34, "r²SCAN+rVV10": -1.37, "optB88-vdW": -1.26, "RPBE": -1.24}}]}, {"dose": "NH3", "sum": "10 NH3(g) + 15 F* + 5 P* → 5 N2(g) + 5 PH3(g) + 15 HF(g)", "steps": [{"step": "NH3(g) → NH3*", "times": "10", "rev-vdW-DF2": [-1.19, 0.0, 5.3, 5.2, 5.2], "r²SCAN+rVV10": [-1.3, 0.0, 5.3, 5.2, 5.2], "optB88-vdW": [-1.17, 0.0, 5.3, 5.2, 5.2], "RPBE": [-0.64, 0.0, 5.3, 5.2, 5.2]}, {"step": "NH3* + N* → NH2* + NH*", "times": "10", "rev-vdW-DF2": [0.0, 1.21, 0.8, 2.8, 4.2], "r²SCAN+rVV10": [0.01, 1.29, 0.1, 2.2, 3.6], "optB88-vdW": [0.01, 1.22, 0.8, 2.8, 4.2], "RPBE": [0.14, 1.29, 0.0, 2.1, 3.6], "bonds_at_the_saddle": "N–H 1.17 Å, N–H 1.58 Å", "log10_prefactor": 13.5}, {"step": "NH2* → NH* + H*", "times": "10", "rev-vdW-DF2": [-0.68, 0.69, 7.2, 8.2, 9.0], "r²SCAN+rVV10": [-0.77, 0.69, 7.2, 8.2, 9.0], "optB88-vdW": [-0.62, 0.75, 6.6, 7.7, 8.5], "RPBE": [-0.55, 0.79, 6.1, 7.3, 8.2], "bonds_at_the_saddle": "N–H 1.36 Å", "log10_prefactor": 14.3}, {"step": "NH* → H* + N*", "times": "20", "rev-vdW-DF2": [-0.18, 1.07, 3.3, 5.1, 6.3], "r²SCAN+rVV10": [-0.25, 1.1, 3.0, 4.8, 6.1], "optB88-vdW": [-0.13, 1.12, 2.9, 4.7, 6.0], "RPBE": [-0.15, 1.09, 3.2, 5.0, 6.2], "bonds_at_the_saddle": "N–H 1.44 Å", "log10_prefactor": 14.5}, {"step": "F* + H* → HF*", "times": "15", "rev-vdW-DF2": [0.79, 1.14, 1.8, 3.9, 5.3], "r²SCAN+rVV10": [0.95, 1.31, 0.1, 2.4, 4.1], "optB88-vdW": [0.78, 1.16, 1.6, 3.7, 5.2], "RPBE": [0.57, 1.05, 2.9, 4.7, 6.1], "bonds_at_the_saddle": "F–H 1.29 Å", "log10_prefactor": 13.9}, {"step": "HF* → HF(g)", "times": "15", "rev-vdW-DF2": [0.22, 0.22, 11.9, 12.2, 12.3], "r²SCAN+rVV10": [0.33, 0.33, 10.7, 11.2, 11.5], "optB88-vdW": [0.23, 0.23, 11.7, 12.0, 12.2], "RPBE": [-0.04, 0.0, 13.0, 13.1, 13.1], "log10_prefactor": 14.1}, {"step": "2 N* → N2*", "times": "5", "rev-vdW-DF2": [1.69, 3.12, -19.0, -13.3, -9.2], "r²SCAN+rVV10": [1.9, 3.36, -21.5, -15.3, -11.0], "optB88-vdW": [1.57, 3.12, -19.1, -13.3, -9.2], "RPBE": [1.19, 3.02, -18.0, -12.4, -8.5], "bonds_at_the_saddle": "N–N 1.67 Å", "log10_prefactor": 14.2}, {"step": "N2* → N2(g)", "times": "5", "rev-vdW-DF2": [0.74, 0.74, 8.0, 9.2, 10.1], "r²SCAN+rVV10": [0.84, 0.84, 7.0, 8.4, 9.3], "optB88-vdW": [0.73, 0.73, 8.1, 9.3, 10.2], "RPBE": [0.31, 0.31, 12.6, 13.0, 13.1], "log10_prefactor": 15.8}, {"step": "H* + P* → PH*", "times": "5", "rev-vdW-DF2": [0.6, 0.72, 5.9, 7.3, 8.2], "r²SCAN+rVV10": [0.63, 0.82, 4.9, 6.4, 7.5], "optB88-vdW": [0.57, 0.71, 6.1, 7.4, 8.3], "RPBE": [0.51, 0.65, 6.7, 7.9, 8.8], "bonds_at_the_saddle": "P–H 1.91 Å", "log10_prefactor": 13.6}, {"step": "PH* + H* → PH2*", "times": "5", "rev-vdW-DF2": [0.68, 0.91, 2.8, 4.6, 5.8], "r²SCAN+rVV10": [0.76, 0.99, 2.0, 3.9, 5.2], "optB88-vdW": [0.69, 0.83, 3.6, 5.2, 6.4], "RPBE": [0.66, 0.81, 3.8, 5.4, 6.5], "bonds_at_the_saddle": "P–H 1.45 Å", "log10_prefactor": 12.6}, {"step": "PH2* + H* → PH3*", "times": "5", "rev-vdW-DF2": [1.2, 1.25, -2.1, 0.5, 2.4], "r²SCAN+rVV10": [1.35, 1.39, -3.6, -0.7, 1.4], "optB88-vdW": [0.98, 1.06, -0.1, 2.2, 3.8], "RPBE": [0.95, 1.06, 0.0, 2.3, 3.9], "bonds_at_the_saddle": "P–H 1.44 Å", "log10_prefactor": 11.5}, {"step": "PH3* → PH3(g)", "times": "5", "rev-vdW-DF2": [1.64, 1.64, -1.2, 1.6, 3.6], "r²SCAN+rVV10": [1.85, 1.85, -3.4, -0.2, 2.0], "optB88-vdW": [1.61, 1.61, -0.8, 1.9, 3.8], "RPBE": [1.07, 1.07, 4.9, 6.6, 7.9], "log10_prefactor": 16.0}]}]}, "competing_reactions": {"fastest_steps_of_each_reactant_and_ligand": {"Ru(PF3)5*": [{"step": "Ru(PF3)5* → Ru(PF3)5(g)", "rev-vdW-DF2": [0.51, 0.51, 13.0, 13.1, 13.1], "r²SCAN+rVV10": [0.79, 0.79, 10.0, 11.2, 12.1], "optB88-vdW": [0.74, 0.74, 10.5, 11.6, 12.4], "RPBE": [-0.42, 0.0, 13.0, 13.1, 13.1], "log10_prefactor": 17.5}, {"step": "Ru(PF3)5* → Ru(PF3)4* + PF3*", "values": "as above"}], "NH3*": [{"step": "NH3* + F* → NH2* + HF*", "rev-vdW-DF2": [0.61, 0.82, 4.4, 5.7, 6.7], "r²SCAN+rVV10": [0.71, 0.87, 3.8, 5.3, 6.2], "optB88-vdW": [0.66, 0.85, 4.0, 5.4, 6.4], "RPBE": [0.56, 0.83, 4.3, 5.7, 6.6], "bonds_at_the_saddle": "N–H 1.57 Å, H–F 1.03 Å", "log10_prefactor": 12.9}, {"step": "NH3* → NH3(g)", "rev-vdW-DF2": [1.19, 1.19, 3.7, 5.6, 7.0], "r²SCAN+rVV10": [1.3, 1.3, 2.4, 4.6, 6.1], "optB88-vdW": [1.17, 1.17, 3.9, 5.8, 7.2], "RPBE": [0.64, 0.64, 9.5, 10.4, 11.1], "log10_prefactor": 16.1}, {"step": "NH3* → NH2* + H*", "rev-vdW-DF2": [-0.18, 1.21, 1.0, 3.0, 4.4], "r²SCAN+rVV10": [-0.24, 1.24, 0.7, 2.8, 4.2], "optB88-vdW": [-0.12, 1.27, 0.4, 2.5, 3.9], "RPBE": [-0.01, 1.36, -0.6, 1.7, 3.2], "bonds_at_the_saddle": "N–H 1.42 Å", "log10_prefactor": 13.7}], "PF3*": [{"step": "PF3* → PF2* + F*", "values": "as above"}, {"step": "PF3* → PF3(g)", "rev-vdW-DF2": [1.81, 1.81, -1.8, 1.3, 3.5], "r²SCAN+rVV10": [2.24, 2.24, -6.4, -2.5, 0.3], "optB88-vdW": [1.8, 1.8, -1.7, 1.5, 3.6], "RPBE": [1.21, 1.21, 4.6, 6.6, 8.0], "log10_prefactor": 17.2}]}, "the_precursor_alone": {"about": "One dose and purge of the precursor on the clean face at 400 °C, in rev-vdW-DF2's simulation.", "gases_given_off_less_taken_up_per_nm2": {"Ru(PF3)5(g)": -0.051}, "left_on_each_nm2": {"F*": 0.75, "P*": 0.24}, "one_of_its_routes": "Ru(PF3)5(g) → Ru(s) + 15 F* + 5 P*", "steps": [{"step": "Ru(PF3)5(g) → Ru(PF3)5*", "values": "as above"}, {"step": "Ru(PF3)5* → Ru(PF3)4* + PF3*", "values": "as above"}, {"step": "Ru(PF3)4* → Ru(PF3)3* + PF3*", "values": "as above"}, {"step": "Ru(PF3)3* → Ru(PF3)2* + PF3*", "values": "as above"}, {"step": "Ru(PF3)2* → Ru(PF3)* + PF3*", "values": "as above"}, {"step": "Ru(PF3)* → Ru* + PF3*", "values": "as above"}, {"step": "PF3* → PF2* + F*", "times": "5", "values": "as above"}, {"step": "PF2* → PF* + F*", "times": "5", "values": "as above"}, {"step": "PF* → F* + P*", "times": "5", "values": "as above"}, {"step": "Ru* → Ru(s)", "values": "as above"}]}, "by_thermodynamics": {"about": "Each reactant's most favourable overall reaction by itself or with the film, whatever its rate, among the calculated solids and this network's gases, by rev-vdW-DF2's free energy at 300 °C.", "Ru(PF3)5": {"reaction": "Ru(PF3)5(g) → Ru(s) + 5 PF3(g)", "electronic energy, and free energy at 200, 300 and 400 °C with each gas at 1 bar, in eV": {"rev-vdW-DF2": [2.3, -1.19, -1.85, -2.49], "r²SCAN+rVV10": [3.52, 0.03, -0.62, -1.26], "optB88-vdW": [2.31, -1.18, -1.83, -2.47], "RPBE": [1.59, -1.9, -2.55, -3.19]}, "agreement": "The functionals agree on the sign at 300 °C, where they differ by up to 1.93 eV, or 113% of its mean size."}, "NH3": {"reaction": "NH3(g) → 3/2 H2(g) + 1/2 N2(g)", "electronic energy, and free energy at 200, 300 and 400 °C with each gas at 1 bar, in eV": {"rev-vdW-DF2": [0.84, -0.01, -0.12, -0.24], "r²SCAN+rVV10": [0.99, 0.14, 0.03, -0.09], "optB88-vdW": [0.77, -0.08, -0.19, -0.31], "RPBE": [0.8, -0.05, -0.16, -0.28]}, "agreement": "The functionals disagree on the sign at 300 °C, where they differ by up to 0.22 eV, or 176% of its mean size."}}, "decomposition_in_the_gas": {"method": "Single points in Gaussian bases in our DFT code, on PBE0-D3(BJ) structures, for the single steps that a search with the learned potential OrbMol-v2 found likeliest. Saddles have transition-state theory's rates, and bonds that break without one a ceiling, from rejoining at every collision. The rates are for 10 Pa of the vapour in 100 Pa of N2, and are forward ones alone, so less is lost where the products rejoin. Surfaces, chains and routes of several steps aren't counted, and can be far faster. Against 5 measured rates of silanes' and aluminium alkyls' eliminations at high pressure, the rates were off by a mean factor of 18.1 in ωB97M-V, 19.8 in PBE0-D3(BJ) and 86.0 in r²SCAN-D4. As free-energy barriers, in ωB97M-V, 8 differences between them of over 0.2 eV (0.68 on average) were 29% off, and 100% had the right sign. So ωB97M-V missed our pass mark (tenfold, with differences under 50% off and 85% right in sign). No transition metal's rate was checked, nor the slowing at low pressure. These rates aren't in the simulation.", "Ru(PF3)5": {"fastest_at_400_°C": "Ru(PF3)5 → Ru(PF3)4 + PF3", "log10 of a ceiling on the calculated channels' forward rate per second at 200, 300 and 400 °C": {"ωB97M-V": [0.1, 3.6, 5.9], "PBE0-D3(BJ)": [-0.6, 3.0, 5.4], "r²SCAN-D4": [-0.4, 3.1, 5.6], "ωB97M(2)": [-1.1, 2.5, 5.1], "CCSD(T)": [0.0, 3.5, 5.9]}}, "NH3": {"fastest_at_400_°C": "NH3 → NH2 + H", "log10 of a ceiling on the calculated channels' forward rate per second at 200, 300 and 400 °C": {"ωB97M-V": [-38.2, -29.6, -23.6], "PBE0-D3(BJ)": [-36.8, -28.6, -22.7], "r²SCAN-D4": [-36.3, -28.1, -22.3], "ωB97M(2)": [-38.4, -29.8, -23.8], "CCSD(T)": [-37.9, -29.4, -23.5]}}}}, "simulated_growth": {"about": "Simulated every 25 °C. Growth is the metal's atoms a nm² in the last cycle, and counts from 0.15. It's unlimited, as in chemical vapour deposition, if it's over 30 or if a dose of the precursor by itself still deposits over a quarter as much after 200 to 1,900 s of it, on the shared steps, which lack any traps or routes that this cycle's add. That deposit may then still be changing, by tenfold or more. What one reactant deposits otherwise is named at about that share, and etching is a net loss of the metal. Such rates assume an endless supply of gas. Self-limited growth needn't be saturated, since the cycle may clear the residues that stop a reactant by itself. A window is where growth is self-limited, the metal's share of the deposit is within 9 at.% of the film's, the precursor doesn't go on depositing with its residues, and no foreign solid is named. One is named only if it's favoured at the end of every dose (in unlimited growth, of the precursor's), among the elements and the incomplete set of compounds, nearly all binary, that were calculated. The face also has to hold over one atom a nm² of each of its foreign elements, even if only in whole ligands, so a solid may be favoured within a window too. Of several, the one that gains most for each of its atoms is named, though another may be more stable. All four functionals put every checked deposition from a halide, a carbonyl or RuO4 too far uphill, by about half of its enthalpy's mean size, so a lack of growth, or etching, may be false even where they agree.", "rev-vdW-DF2": {"outcomes": {"50 to 650 °C": "no growth of Ru"}, "°C": [100, 150, 200, 250, 300, 350, 400], "Ru in a cycle": [0, 0, 0, 0, 0, 0, 0], "Ru from the precursor alone": [0, 0, 0, 0, 0, 0, 0.0098], "at_400_°C_where_the_cycles_give_no_growth": {"left_on_each_nm2": {"N*": 6.8, "P*": 1.9}, "most_limiting_step": "The face is still slowly filling with P, of which the doses remove less than they bring."}}, "r²SCAN+rVV10": {"outcomes": {"50 to 650 °C": "no growth of Ru"}, "°C": [100, 150, 200, 250, 300, 350, 400], "Ru in a cycle": [0, 0, 0, 0, 0, 0, 0], "Ru from the precursor alone": [0, 0, 0, 0, 0.005, 0.017, 0.05], "at_400_°C_where_the_cycles_give_no_growth": {"left_on_each_nm2": {"N*": 7.5, "P*": 4.8, "PF*": 0.65}, "most_limiting_step": "The face is still slowly filling with P, of which the doses remove less than they bring."}}, "optB88-vdW": {"outcomes": {"50 to 650 °C": "no growth of Ru"}, "°C": [100, 150, 200, 250, 300, 350, 400], "Ru in a cycle": [0, 0, 0, 0, 0, 0, 0], "Ru from the precursor alone": [0, 0, 0, 0.0085, 0.038, 0.11, 0.23], "still_changing_in_the_last_cycle": "525 to 650 °C", "at_400_°C_where_the_cycles_give_no_growth": {"left_on_each_nm2": {"N*": 6.7, "P*": 4.0}, "most_limiting_step": "The face is still slowly filling with P, of which the doses remove less than they bring."}}, "RPBE": {"outcomes": {"50 to 650 °C": "no growth of Ru"}, "°C": [100, 150, 200, 250, 300, 350, 400], "Ru in a cycle": [0, 0, 0, 0, 0, 0, 0], "Ru from the precursor alone": [0, 0, 0, 0, 0, 0, 0], "at_400_°C_where_the_cycles_give_no_growth": {"left_on_each_nm2": {"N*": 4.1}}}, "rev-vdW-DF2, if every adsorbate crowds every other": {"50 to 650 °C": "no growth of Ru"}}, "one_simulated_cycle": {"about": "Cycle 100 of rev-vdW-DF2's simulation at 400 °C, on each nm². Only the largest amounts are given.", "doses": [{"dose": "Ru(PF3)5", "gases_given_off_less_taken_up": {"N2(g)": 0.12}, "left_after_its_purge": {"N*": 6.5, "P*": 1.9}}, {"dose": "NH3", "gases_given_off_less_taken_up": {"H2(g)": 3.2, "NH3(g)": -2.1, "N2(g)": 0.95, "HF(g)": 0.013}, "left_after_its_purge": {"N*": 6.8, "P*": 1.9}}]}, "simulated_window_up_to_400_°C": {"rev-vdW-DF2": "none", "r²SCAN+rVV10": "none", "optB88-vdW": "none", "RPBE": "none", "agreement": "No functional has one.", "rev-vdW-DF2, if every adsorbate crowds every other": "none"}}